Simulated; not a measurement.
{"material": "amorphous SiO₂/largely crystalline HfO₂ with an oxide layer of 50% Cs and 50% Sc", "family": "dipole layers between amorphous silica and largely crystalline hafnia", "design": {"dopant": "Cs", "codopant": "Sc", "share": 50}, "added_cations_1e14_per_cm2": {"Cs": 3.63, "Sc": 3.63}, "method": "Learned potentials made this structure. NEP89 quenched the two films, and PET-MAD relaxed them, and then, with every mass set to 25 u, melted the middle of the stack at 5000 K, held it at 3200 K for 4.5 ps, cooled it to 1400 K in 9 ps and then to 100 K, and relaxed it. r²SCAN at 500 eV (PAW, Γ point, dipole correction) then relaxed it for up to 12 steps, towards 0.12 eV/Å. Atoms tagged 0 stayed where the potentials put them, and those tagged 2 moved as one body. The undoped stacks' and crystalline oxides' values were calculated beforehand in the DFT code, with the same PAW files. A threshold shift is the vacuum step of a blank, which is the same stack with a layer of HfO₂, less this stack's.", "check_against_measurements": "This method missed its check: for six elements, differences between mean shifts were 0.32 V off, where 0.25 was allowed and predicting no change gives 0.44. That supports a large change's direction, and not its size. The other quantities are unchecked. No measured shift was compared for Cs. Measured with Sc alone, in other stacks: −0.05 V for a whole film of its oxide, with fixed charge taken out (Adachi et al., ECS Transactions 11(4), 157, 2007).", "limits": "There is no silicon channel, gate metal or fixed charge, and the layer was put at the interface by hand. The potentials have no explicit long-range electrostatics. PET-MAD's energies favour large dipoles more than r²SCAN's do, so it probably exaggerates differences between layers. The slab's free faces can set its gap. The melt's height is fixed by an assumed volume for each oxide, which the added thickness mostly repeats.", "note": "This is one small glass. Its step scatters from glass to glass by 0.6 to 1.2 V, depending on the layer, so only the mean of many is a prediction. A state's shares are as the DFT code divides it among the atoms, and another division would give other shares.", "zero_of_the_shifts": "The blank only adds HfO₂ to HfO₂, which should shift nothing, yet its vacuum step lies 0.26 ± 0.05 V from that of the stack with no layer, for an unknown cause. So the zero of these shifts is unsure by about that much, and those from the blank were mostly more negative than the measured ones.", "threshold_shift_of_all_cells_V": {"mean": -1.004, "standard_error": 0.094, "cells": 127, "mean_from_the_stack_with_no_layer": -0.738}, "r2SCAN": {"vacuum_step_hafnia_less_silica_eV": -1.061, "slab_gap_eV": 3.387, "highest_filled_state_shares": {"Si": 0.0, "O": 0.91, "Hf": 0.01, "Sc": 0.06, "Cs": 0.02}, "lowest_empty_state_shares": {"Si": 0.0, "O": 0.43, "Hf": 0.46, "Sc": 0.0, "Cs": 0.1}, "threshold_shift_V": -0.466, "largest_force_left_eV_per_angstrom": 0.099, "dopants": {"Cs": {"effective_coordination_number": 5.79, "oxygen_bond_angstrom": 3.107, "share_of_its_oxygens_on_Si": 0.67, "share_of_its_oxygens_on_Hf": 0.48}, "Sc": {"effective_coordination_number": 4.55, "oxygen_bond_angstrom": 2.049, "share_of_its_oxygens_on_Si": 0.39, "share_of_its_oxygens_on_Hf": 0.61}}, "Si_O_Si_bridges": 43, "oxygens_on_one_Si": 10, "O_O_bonds": 0}, "structure_from_the_learned_potentials": {"cell_angstrom": [10.5, 10.5, 30.0], "elements": "Si Si O O Si O Si O Si Si O O O O O O Si O O Si O O Si O O O O O Si O O O O Si O O Si Si O O Si O Si Si O O Si Si O O O O O O Si O O O O O O O Si O O Si O Si Si O O Si O O O Hf Hf O Hf Hf O Hf Hf O O O O O O Hf O O O O O O O O O Hf Hf O O O Hf Hf O O O Hf O O O O Hf O Hf O O Hf Hf O Hf Hf Hf Hf O O O O O Hf O Hf O O O O O Hf O O O Hf O Sc O Cs Cs O Sc O O Cs O Sc O Sc O Cs", "tags": "1010111100011110001000011011000000011001111000111010100111000110000100011122122211121221221112212221211211121222212111221211212111222211212111221111111111111111", "positions_angstrom": [[0.451, 4.943, 11.228], [3.743, 7.962, 6.383], [8.1, 9.741, 12.454], [6.683, 7.696, 8.278], [9.283, 8.67, 12.22], [1.279, 8.011, 9.591], [6.47, 9.664, 12.224], [2.716, 5.646, 9.42], [7.82, 4.75, 7.436], [2.595, 2.684, 7.712], [5.491, 1.182, 6.549], [2.405, 0.275, 12.886], [4.563, 5.83, 12.638], [8.642, 5.273, 14.77], [4.323, 1.172, 10.919], [7.615, 5.301, 8.954], [2.109, 6.927, 8.692], [10.08, 1.79, 8.549], [6.041, 6.741, 10.648], [6.416, 6.373, 9.162], [4.412, 10.348, 8.511], [3.906, 3.559, 8.032], [4.159, 0.345, 6.975], [6.096, 9.833, 10.632], [5.998, 8.138, 12.747], [9.396, 4.462, 7.273], [7.257, 5.744, 12.703], [9.882, 5.095, 12.441], [6.806, 7.455, 6.666], [1.114, 6.364, 7.56], [6.284, 1.548, 9.046], [2.072, 2.208, 9.149], [2.573, 7.153, 5.531], [4.028, 4.717, 9.153], [5.128, 5.672, 8.5], [0.23, 3.535, 10.489], [10.18, 7.571, 9.628], [6.64, 1.864, 7.48], [7.368, 5.939, 6.411], [0.274, 0.707, 13.982], [1.478, 7.704, 16.083], [10.478, 6.016, 10.079], [0.817, 0.342, 12.5], [9.496, 8.738, 6.738], [3.752, 9.564, 6.083], [1.523, 3.654, 7.039], [8.773, 5.907, 13.338], [0.588, 2.121, 9.806], [4.302, 4.188, 10.645], [0.493, 5.216, 5.343], [9.152, 7.494, 13.312], [6.892, 3.44, 7.203], [1.998, 5.041, 11.868], [9.544, 8.254, 8.299], [1.056, 6.641, 5.968], [9.129, 8.069, 10.734], [0.25, 9.331, 12.225], [0.528, 1.11, 11.089], [3.296, 7.754, 7.947], [2.926, 1.389, 6.822], [8.011, 1.134, 7.083], [1.5, 9.206, 16.9], [3.599, 4.551, 12.084], [10.473, 7.84, 5.786], [5.292, 7.533, 6.05], [9.605, 1.288, 7.055], [10.063, 10.273, 6.673], [5.246, 0.502, 9.804], [0.107, 3.94, 6.335], [7.954, 8.522, 6.196], [10.096, 2.412, 5.946], [5.974, 6.588, 12.239], [0.474, 7.72, 18.922], [5.665, 7.695, 18.928], [1.84, 4.207, 22.84], [8.559, 0.706, 24.222], [4.484, 4.176, 20.558], [4.558, 7.711, 22.646], [3.313, 0.708, 24.231], [5.974, 2.457, 23.121], [5.692, 6.055, 21.034], [3.868, 1.638, 17.098], [1.989, 10.469, 15.092], [9.81, 4.21, 22.636], [8.16, 8.084, 19.548], [9.809, 0.708, 22.64], [4.609, 2.461, 24.598], [5.68, 9.358, 21.047], [4.558, 0.711, 22.644], [0.726, 5.958, 23.122], [3.096, 0.495, 18.611], [0.387, 0.774, 18.795], [0.433, 2.494, 21.036], [9.807, 7.709, 22.636], [1.839, 7.71, 22.841], [1.716, 1.321, 16.445], [9.857, 2.46, 24.596], [7.417, 9.459, 24.645], [7.416, 5.954, 24.65], [6.678, 9.424, 19.42], [5.973, 9.458, 23.124], [5.829, 2.343, 20.922], [6.0, 4.269, 19.167], [2.166, 2.458, 24.657], [9.846, 7.549, 20.518], [9.777, 0.957, 20.367], [3.001, 3.309, 17.479], [2.167, 9.458, 24.656], [0.187, 9.521, 20.826], [3.311, 7.708, 24.233], [7.088, 0.708, 22.83], [4.559, 4.215, 22.646], [1.838, 0.708, 22.843], [2.993, 7.945, 18.931], [0.726, 2.457, 23.125], [8.038, 0.428, 19.4], [7.041, 6.107, 19.286], [3.302, 2.592, 20.455], [9.858, 9.454, 24.596], [8.562, 7.704, 24.222], [10.029, 4.248, 20.441], [7.415, 2.455, 24.645], [4.093, 0.783, 20.501], [4.209, 7.646, 20.465], [0.725, 9.457, 23.124], [1.703, 9.524, 19.047], [7.089, 4.208, 22.831], [3.763, 3.326, 13.079], [7.889, 5.747, 17.593], [3.841, 0.787, 15.173], [7.085, 7.706, 22.838], [3.311, 4.208, 24.232], [9.857, 5.955, 24.593], [8.562, 4.205, 24.221], [0.605, 5.992, 21.035], [2.37, 6.53, 16.76], [4.608, 5.958, 24.608], [8.679, 2.842, 19.728], [2.165, 5.958, 24.652], [6.763, 2.29, 19.064], [3.317, 5.742, 20.119], [3.039, 9.559, 20.771], [4.61, 9.46, 24.602], [5.971, 5.955, 23.129], [10.472, 7.103, 16.061], [0.966, 2.736, 17.611], [0.542, 4.572, 18.755], [4.984, 5.183, 16.013], [8.986, 9.518, 16.432], [5.518, 0.55, 19.022], [1.891, 6.202, 18.679], [5.839, 0.296, 13.142], [2.003, 8.401, 14.687], [8.363, 2.395, 14.275], [10.122, 3.467, 16.461], [9.538, 5.344, 16.543], [5.845, 2.299, 17.263], [4.153, 1.35, 12.909], [8.62, 5.753, 20.463], [3.014, 8.201, 11.896]]}, "structure_after_r2SCAN": {"cell_angstrom": [10.5, 10.5, 30.0], "elements": "Si Si O O Si O Si O Si Si O O O O O O Si O O Si O O Si O O O O O Si O O O O Si O O Si Si O O Si O Si Si O O Si Si O O O O O O Si O O O O O O O Si O O Si O Si Si O O Si O O O Hf Hf O Hf Hf O Hf Hf O O O O O O Hf O O O O O O O O O Hf Hf O O O Hf Hf O O O Hf O O O O Hf O Hf O O Hf Hf O Hf Hf Hf Hf O O O O O Hf O Hf O O O O O Hf O O O Hf O Sc O Cs Cs O Sc O O Cs O Sc O Sc O Cs", "tags": "1010111100011110001000011011000000011001111000111010100111000110000100011122122211121221221112212221211211121222212111221211212111222211212111221111111111111111", "positions_angstrom": [[0.412, 4.999, 11.245], [3.743, 7.962, 6.383], [8.011, 9.816, 12.492], [6.683, 7.696, 8.278], [9.242, 8.811, 12.217], [1.302, 8.028, 9.595], [6.391, 9.697, 12.242], [2.701, 5.632, 9.397], [7.82, 4.75, 7.436], [2.595, 2.684, 7.712], [5.491, 1.182, 6.549], [2.28, 0.562, 12.892], [4.508, 5.924, 12.588], [8.588, 5.526, 14.802], [4.314, 1.224, 10.912], [7.615, 5.301, 8.954], [2.109, 6.927, 8.692], [10.08, 1.79, 8.549], [6.05, 6.789, 10.634], [6.416, 6.373, 9.162], [4.412, 10.348, 8.511], [3.906, 3.559, 8.032], [4.159, 0.345, 6.975], [6.055, 9.855, 10.646], [5.959, 8.163, 12.761], [9.396, 4.462, 7.273], [7.227, 5.772, 12.675], [9.847, 5.109, 12.472], [6.806, 7.455, 6.666], [1.114, 6.364, 7.56], [6.284, 1.548, 9.046], [2.072, 2.208, 9.149], [2.573, 7.153, 5.531], [4.028, 4.717, 9.153], [5.128, 5.672, 8.5], [0.237, 3.633, 10.415], [10.19, 7.652, 9.652], [6.64, 1.864, 7.48], [7.368, 5.939, 6.411], [0.107, 1.074, 13.922], [1.28, 8.294, 16.076], [10.408, 6.112, 10.151], [0.694, 0.564, 12.512], [9.496, 8.738, 6.738], [3.752, 9.564, 6.083], [1.523, 3.654, 7.039], [8.736, 5.984, 13.315], [0.575, 2.19, 9.781], [4.286, 4.213, 10.654], [0.493, 5.216, 5.343], [9.141, 7.556, 13.208], [6.892, 3.44, 7.203], [1.962, 5.114, 11.859], [9.544, 8.254, 8.299], [1.056, 6.641, 5.968], [9.17, 8.3, 10.698], [0.17, 9.526, 12.35], [0.428, 1.196, 11.047], [3.296, 7.754, 7.947], [2.926, 1.389, 6.822], [8.011, 1.134, 7.083], [1.139, 9.864, 16.801], [3.559, 4.63, 12.068], [10.473, 7.84, 5.786], [5.292, 7.533, 6.05], [9.605, 1.288, 7.055], [10.063, 10.273, 6.673], [5.225, 0.526, 9.807], [0.107, 3.94, 6.335], [7.954, 8.522, 6.196], [10.096, 2.412, 5.946], [5.949, 6.629, 12.217], [-0.0, 8.591, 18.784], [5.229, 8.576, 18.729], [1.419, 5.113, 22.659], [8.139, 1.612, 24.041], [4.089, 5.022, 20.369], [4.138, 8.618, 22.465], [2.892, 1.614, 24.05], [5.553, 3.364, 22.94], [5.316, 6.945, 20.846], [3.702, 2.274, 16.998], [1.807, 11.01, 15.101], [9.39, 5.116, 22.454], [7.694, 8.989, 19.362], [9.389, 1.615, 22.458], [4.188, 3.367, 24.417], [5.271, 10.297, 20.832], [4.138, 1.618, 22.462], [0.306, 6.864, 22.94], [2.632, 1.332, 18.529], [-0.025, 1.599, 18.66], [0.002, 3.389, 20.851], [9.387, 8.615, 22.455], [1.418, 8.616, 22.66], [1.618, 2.056, 16.279], [9.436, 3.367, 24.414], [6.996, 10.365, 24.464], [6.996, 6.86, 24.469], [6.216, 10.331, 19.178], [5.553, 10.364, 22.942], [5.403, 3.222, 20.724], [5.619, 5.149, 18.968], [1.746, 3.364, 24.476], [9.366, 8.445, 20.353], [9.346, 1.845, 20.207], [2.915, 3.964, 17.469], [1.747, 10.365, 24.475], [-0.246, 10.407, 20.68], [2.891, 8.614, 24.052], [6.668, 1.614, 22.649], [4.138, 5.122, 22.465], [1.418, 1.614, 22.662], [2.533, 8.796, 18.898], [0.305, 3.364, 22.944], [7.565, 1.325, 19.329], [6.646, 6.995, 19.079], [2.86, 3.471, 20.366], [9.437, 10.36, 24.415], [8.142, 8.611, 24.041], [9.601, 5.134, 20.263], [6.995, 3.362, 24.463], [3.657, 1.666, 20.353], [3.829, 8.515, 20.329], [0.304, 10.363, 22.943], [1.261, 10.36, 18.971], [6.668, 5.114, 22.65], [3.725, 3.441, 13.096], [7.649, 6.587, 17.473], [3.731, 1.18, 15.167], [6.665, 8.612, 22.657], [2.891, 5.114, 24.051], [9.437, 6.862, 24.412], [8.141, 5.112, 24.039], [0.179, 6.891, 20.834], [2.196, 7.231, 16.877], [4.188, 6.865, 24.426], [8.284, 3.736, 19.532], [1.745, 6.865, 24.471], [6.405, 3.186, 18.866], [2.912, 6.608, 20.076], [2.607, 10.45, 20.685], [4.19, 10.367, 24.421], [5.551, 6.862, 22.948], [10.339, 7.548, 16.011], [0.855, 3.333, 17.619], [0.144, 5.409, 18.579], [4.633, 5.87, 15.923], [8.442, 9.495, 16.142], [5.027, 1.466, 18.739], [1.442, 7.046, 18.724], [5.689, 0.273, 13.171], [1.9, 8.915, 14.709], [8.114, 2.662, 14.65], [9.879, 3.922, 16.579], [9.371, 5.818, 16.618], [5.711, 3.085, 17.011], [4.098, 1.469, 12.917], [8.185, 6.646, 20.304], [2.913, 8.366, 12.061]]}, "run_times": ["melt and quench of 2 cells with the learned potential PET-MAD, 64 runs (160 atoms): 2,066 to 4,854 s each on 4 vCPUs (AMD EPYC, Intel Xeon).", "r²SCAN relaxation, 127 runs (160 atoms): 124 to 1,353 s each on 16 vCPUs (AMD EPYC, Intel Xeon).", "HSE06 single point, 4 runs (160 atoms): 469 to 1,361 s each on 16 vCPUs (AMD EPYC, Intel Xeon)."]}